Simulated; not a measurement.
{"formula": "Co3FeO8", "space_group": "Cc", "property": "orbital make-up of the electronic states", "method": {"name": "r²SCAN+U (U = 2.3 eV on Co and 2.5 eV on Fe), with Löwdin's projections of the states", "program": "our DFT code", "known_error": "In our tests on eleven compounds of Cr to Ni, VASP's U, which acts on other orbitals than our DFT code's, gave the d states 1 to 9 points more of the valence edge, in one made the lowest empty state another band's, and moved the d states' centre up by up to 0.4 eV and the anion's p down by up to 0.6 in the five where those were compared, while another choice of orbitals often changes a share by 10 to 60% of itself."}, "notes": ["Our DFT code projects the states on free atoms' orbitals, made orthogonal by Löwdin's method, and our own script averages over energy, so counts and shares are approximate.", "A shell's centre is the mean energy of the middle 80% of its filled states, over all its element's atoms, and its marks are the means around their 10% and 90% points. Its count includes its share of the bonds, so a formally empty shell has one too.", "What a shell has below the lowest energy that is counted, as in the 2s bands of N, O and F, is left out, so its count can be short.", "Energies are from the valence-band top, and states are counted down to −12 eV. A shell may have gaps between its marks, so its centre is a mean and needn't be a level. Weight in a distant band can pull a mark far out, and the centre too.", "The U lowers the filled states of the shell that it acts on and raises the empty ones, so these figures depend on its size.", "The shares of the highest filled and the lowest empty state are means over any states that are degenerate with them. Those within 0.3 eV can differ, since a flatter band nearby can outweigh that state.", "The rest of the states lies in shells that aren't named, such as most elements' outer s, or in no orbital, as between the atoms. Most metals' empty p shells aren't projected on, so their neighbours' counts and shares take in part of that weight.", "The remaining notes are on the crystal's structure and ground state.", "In our tests on oxides, the gap in r²SCAN with a U missed measured ones by 0.5 eV on average, and was about as often too wide as too narrow.", "r²SCAN+U can choose the wrong magnetic order, or give one to a crystal that really has none.", "With a U, an order of the d orbitals can distort a crystal far more than it really does."], "caution": "The crystal's structure or ground state is in some doubt; see the notes after the results.", "structure": {"cell": {"a": 5.55, "b": 9.666, "c": 8.779, "beta": 91.7}, "sites": [["Co", "4a", 0, 0.0824, 0], ["Co", "4a", 0.0044, 0.4148, 0.4942], ["Co", "4a", 0.2461, 0.1673, 0.4991], ["Fe", "4a", 0.2505, 0.332, 0.2163], ["O", "4a", 0.0135, 0.0798, 0.6069], ["O", "4a", 0.0206, 0.2561, 0.3776], ["O", "4a", 0.2483, 0.0009, 0.8911], ["O", "4a", 0.2495, 0.3347, 0.6073], ["O", "4a", 0.2488, 0.4814, 0.3752], ["O", "4a", 0.2515, 0.1613, 0.1065], ["O", "4a", 0.4653, 0.261, 0.3759], ["O", "4a", 0.4979, 0.0842, 0.6044]], "relaxed_in": "r²SCAN+U (U = 2.3 eV on Co and 2.5 eV on Fe)", "starting_structure": "a calculated one from the Materials Project"}, "values": {"filled_shells": {"Co 3d": {"electrons_per_atom": 6.9, "centre_eV": -3.63, "lower_mark_eV": -6.2, "upper_mark_eV": -1.1}, "Fe 3d": {"electrons_per_atom": 5.6, "centre_eV": -6.0, "lower_mark_eV": -7.3, "upper_mark_eV": -2.2}, "O 2p": {"electrons_per_atom": 4.8, "centre_eV": -3.32, "lower_mark_eV": -6.2, "upper_mark_eV": -0.9}}, "shares_within_0.3_eV_of_the_valence_band_top_percent": {"O 2p": 77, "Co 3d": 13, "Fe 3d": 8, "the rest": 2}, "shares_within_0.3_eV_of_the_conduction_band_bottom_percent": {"O 2p": 70, "Co 3d": 15, "Fe 3d": 13, "the rest": 2}, "shares_of_the_highest_filled_state_percent": {"O 2p": 81, "Fe 3d": 9, "Co 3d": 9, "the rest": 1}, "shares_of_the_lowest_empty_state_percent": {"O 2p": 70, "Fe 3d": 14, "Co 3d": 13, "the rest": 3}, "other_spins_edge_below_the_valence_band_top_eV": 0.47, "other_spins_edge_above_the_conduction_band_bottom_eV": 1.14, "top_and_bottom_have_opposite_spins": false}, "ground_state": {"method": "r²SCAN+U", "program": "our DFT code", "energy_above_hull_meV_per_atom": 206, "magnetic_order": "ferrimagnetic", "kind_of_order_is_decided_in_this_method": false}, "notes_on_the_results": {"notes": ["The remaining notes are on the crystal's structure and ground state.", "The crystal's relaxation began in space group P6_3mc with 24 atoms in the primitive cell, and didn't keep that symmetry.", "The magnetic order is undecided, since the states that were compared may fill their orbitals differently.", "The electrons with a U may settle in several states, and this is the lowest that a search found in this cell."]}, "run_times": {"this_property": ["Our DFT code, r²SCAN+U single point with density of states (24 atoms, 144 k-points, 1,008-point k-mesh for the density of states, spin-polarised): 5.2 min on 16 vCPUs (AMD EPYC)."]}}